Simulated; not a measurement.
{"formula": "Sc2AgIn5", "space_group": "Pbam", "property": "relaxed structure and formation energy", "method": {"name": "r²SCAN", "program": "dft", "known_error": "On alloys and other crystals with few anions or none in our tests, it missed measured formation enthalpies by 0.05 eV per atom and volumes by 1.5% on average. Its competing phases and elements may have used any of our builds. Put on one zero, their energies agreed within 0.13 meV per atom in nine of ten, but about one magnetic run in fifty ended in another state."}, "notes": ["A learned potential took the relaxation's first steps, and DFT finished it. No distortion of lower symmetry was looked for, except any that an order of spins or orbitals brings, so the crystal may be unstable against one.", "The hull is built from a list of measured and predicted phases of these elements, in the same method. Most of those were relaxed by a learned potential and then loosely by DFT, which in a few left the potential's cell as it was.", "In our tests the cohesive energies of 22 transition metals missed by 0.4 eV per atom on average, and a compound carries its elements' errors in proportion.", "The states at the Fermi level are averaged over about 0.1 eV.", "A label such as In1 counts that element's sites, in the structure's order.", "The formation energy is relative to hcp Sc (ferromagnetic in r²SCAN, unlike the real metal; the moments lower that metal by about 40 meV per Sc atom), fcc Ag and tetragonal In.", "Our list of phases has no other structure of this formula, so none was compared."], "structure": {"cell": {"a": 6.237, "b": 12.461, "c": 4.456}, "sites": [["Sc", "4g", 0.2273, 0.3689, 0], ["Ag", "2b", 0, 0, 0.5], ["In", "2d", 0, 0.5, 0.5], ["In", "4g", 0.2238, 0.115, 0], ["In", "4h", 0.0157, 0.7575, 0.5]], "relaxed_in": "r²SCAN", "before_relaxation": {"source": "a guess, made by putting other elements into another crystal's structure, and relaxing or resizing it with learned potentials", "space_group": "Pbam", "cell": {"a": 6.254, "b": 12.463, "c": 4.46}, "sites": [["Sc", "4g", 0.2267, 0.3697, 0], ["Ag", "2b", 0, 0, 0.5], ["In", "2d", 0, 0.5, 0.5], ["In", "4g", 0.2244, 0.1158, 0], ["In", "4h", 0.0175, 0.7584, 0.5]]}}, "values": {"formation_energy_eV_per_atom": -0.409, "energy_above_hull_meV_per_atom": 0, "cohesive_energy_eV_per_atom": 3.27, "band_gap_eV": 0.0, "states_at_fermi_level_per_eV_per_atom": 0.36, "unenhanced_sommerfeld_coefficient_mJ_per_K2_per_mol_of_atoms": 0.86, "density_g_per_cm3": 7.4, "volume_Å3_per_atom": 21.65, "magnetic_order": "none", "dimensions_of_bonding": 3, "is_polar": false, "nearest_neighbours_Å": {"Ag–In": 2.99, "Sc–In": 3.08}, "neighbours": {"Sc": "10 In at 3.08 to 3.16 Å and 2 Ag at 3.24 Å [cuboctahedron]", "Ag": "8 In (4 at 2.99, 2 at 3.02 and 2 at 3.12 Å) and 4 Sc at 3.24 Å [cuboctahedron]", "In1": "4 Sc at 3.11 Å, 2 Ag at 3.12 Å and 6 In (4 at 3.16 and 2 at 3.21 Å) [cuboctahedron]", "In2": "2 Ag at 2.99 Å, 4 Sc at 3.08 to 3.16 Å and 6 In (2 at 3.12, 2 at 3.16 and 2 at 3.28 Å) [cuboctahedron]", "In3": "1 Ag at 3.02 Å, 4 Sc (2 at 3.08 and 2 at 3.12 Å) and 7 In (4 at 3.12, 1 at 3.21 and 2 at 3.28 Å) [cuboctahedron]"}, "lowest_mixture_of_other_formulas": [{"formula": "ScIn3", "space_group": "Pm-3m", "share_of_atoms": 0.75, "formation_energy_eV_per_atom": -0.396, "structure_is_from": "the Materials Project"}, {"formula": "ScAg2In", "space_group": "Fm-3m", "share_of_atoms": 0.25, "formation_energy_eV_per_atom": -0.337, "structure_is_from": "the Materials Project"}], "energy_above_that_mixture_meV_per_atom": -28}, "notes_on_the_results": {"notes": ["The relaxed crystal is itself among the listed phases, one built by analogy with a form of Sc₂CdIn₅.", "No lower state came from starting with parallel or opposed spins."]}, "run_times": {"relaxation_and_ground_state": ["The learned potential PET-MAD, first guess at the structure, which DFT may not use (16 atoms): 12 s on 4 vCPUs (AMD EPYC).", "r²SCAN single point, 2 runs (16 atoms): 17 s (96 k-points, light settings) and 27 s (30 k-points, spin-polarised) on 4 vCPUs (AMD EPYC).", "r²SCAN single point, 9 runs: from 10 s (16 atoms, 96 k-points, spin-polarised, light settings) to 27 s (32 atoms, 48 k-points, spin-polarised, light settings) on 16 vCPUs (AMD EPYC), summing to 2.4 min.", "r²SCAN relaxation, 2 runs (16 atoms, 4 steps): 15 s (126 k-points) and 22 s (252 k-points) on 16 vCPUs (AMD EPYC).", "r²SCAN single point with band energies (16 atoms, 140 k-points, bands at 147 k-points): 25 s on 16 vCPUs (AMD EPYC).", "Together these used 58 vCPU-minutes."]}}